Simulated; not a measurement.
{"formula": "Tl2MnGeF6", "space_group": "Fm-3m", "property": "effective masses", "method": {"name": "r²SCAN+U without spin–orbit coupling or phonons, as the bare bands' conductivity masses, averaged over each edge's carriers at 300 K", "program": "The DFT code and BoltzTraP2 26.3.1", "known_error": "We have no test on magnets, whose masses depend strongly on the functional and the U."}, "notes": ["The distance to the next band is the least at one k-point, among the states within 0.1 eV of the edge.", "The masses are averaged over magnetic domains.", "Spin–orbit coupling on its heavy atoms can change the masses markedly.", "The moments are held in their order, which a real crystal may have lost at 300 K. Another order, even of nearly the same energy, can halve or double a heavy mass.", "These masses can depend strongly on the U, and with the same U two codes differed by a quarter in one of our tests. Real carriers in such a crystal may hop as small polarons, which are left out.", "The remaining notes are on the crystal's structure and ground state.", "In our tests on five chlorides and bromides, the gap in r²SCAN with a U was up to 1.5 eV too narrow. We have tested no fluoride, whose gap may be several eV too narrow.", "With spin–orbit coupling a gap in r²SCAN+U is usually too narrow, so it needn't be nearer the real one than the gap without.", "r²SCAN+U can choose the wrong magnetic order, or give one to a crystal that really has none."], "structure": {"cell": {"a": 8.67}, "sites": [["Tl", "8c", 0.25, 0.25, 0.25], ["Mn", "4a", 0, 0, 0], ["Ge", "4b", 0.5, 0.5, 0.5], ["F", "24e", 0.2434, 0, 0]], "relaxed_in": "r²SCAN+U (U = 1.7 eV on Mn)", "starting_structure": "a calculated one from the Open Quantum Materials Database"}, "values": {"electron_mass_mₑ": 0.96, "electron_density_of_states_mass_mₑ": 3.0, "effective_density_of_conduction_states_at_300_K_per_cm3": 1.3e+20, "distance_to_the_next_conduction_band_of_its_spin_eV": 0.17, "hole_mass_mₑ": 1.9, "hole_density_of_states_mass_mₑ": 3.6, "effective_density_of_valence_states_at_300_K_per_cm3": 1.7e+20, "distance_to_the_next_valence_band_of_its_spin_eV": 0.43}, "ground_state": {"method": "r²SCAN+U", "program": "dft", "energy_above_hull_meV_per_atom": 139, "magnetic_order": "antiferromagnetic"}, "notes_on_the_results": {"notes": ["The magnetic cell is twice as large as the crystal's primitive cell. That folds the bands, so the next band can be the same one, brought from another wavevector."]}, "run_times": {"this_property": ["r²SCAN+U single point with band energies, 5 runs (20 atoms, 108 k-points, spin-polarised): from 20 s (bands at 28 k-points) to 89 s (bands at 320 k-points) on 16 vCPUs (Intel Xeon), summing to 5.0 min.", "BoltzTraP2, band interpolation and Boltzmann transport (20 atoms, 8 bands, 411 irreducible k-points): 8 s on 4 vCPUs (AMD EPYC).", "Together these used 80 vCPU-minutes."]}}